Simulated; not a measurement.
{"property": "capture of carriers at a defect's level", "host": "wurtzite GaN", "formula": "GaN", "space_group": "P6_3mc", "defect": "Ga on a site of N", "symbol": "Ga_N", "level": "(-1/-2)", "series": ["Capture at the levels of Ga_N in wurtzite GaN", "Capture at the (-1/-2) level of Ga_N in wurtzite GaN, alone and with a neighbouring defect", "Capture at the (-1/-2) level of defects on a site of N in wurtzite GaN", "Capture at the (-1/-2) level of Ga on an anion's site, in several hosts"], "method": "Every value is calculated by DFT, and not measured, in our plane-wave PAW DFT code. Each is under its method's name: the screened hybrid HSE06; DD-r²SCAN, which is r²SCAN with a share of 1/ε∞ = 0.184 of unscreened exact exchange; the middle-range hybrid HISS; or plain r²SCAN, whose gap is too narrow. The cell has 156 sites, on r²SCAN's lattice, with one mean-value k-point and smooth cutoffs centred on 480 eV (HSE06 and HISS) and 510 eV (DD-r²SCAN and r²SCAN). Each charge's start came from a search of many sites, shapes and spins in r²SCAN and HSE06. HSE06 relaxed those starts. To find two states that a downhill path joins, one charge's structure is then given the other charge and relaxed. Each method relaxed both states at those spins, and followed each along the line through the minima, with closed shells kept unpolarised. Lower electronic states were searched for at both minima's structures, and not at the other points. The points take a looser SCF tolerance than the default, which moved a test's energy by under 0.2 meV. Where the carrier leaves its orbital on the defect, the difference of the two curves is extended as a straight line. Levels have Kumagai and Oba's correction (Phys. Rev. B 89, 195205), and count from that method's own band edges. The ions beyond the cell are added, as a second vibration that a point charge displaces, to the relaxation energies, Huang–Rhys factors, light, barriers and cross-sections. Cross-sections follow Alkauskas, Yan and Van de Walle (Phys. Rev. B 90, 075202), on each method's anharmonic curves. All take HSE06's electron–phonon coupling with the bands within 26 meV of the edge, uncorrected for the cell's charge, and a point charge's Sommerfeld factor at HSE06's harmonic mean mass. That analysis is by our own code. There is no spin–orbit coupling, dispersion term, vibrational entropy or narrowing of the gap by vibrations.", "lab_check": {"result": "This kind missed most of the marks that were set before it was compared with measurements. Only its levels passed. The figures are HSE06's, mostly for Si, Ge and GaN, and no gate oxide or silicon nitride was checked.", "levels": "Passed in HSE06 and DD-r²SCAN, and missed in the other two. 55 of 57 were found, and missed by 0.13 eV on average (10% of the gap), and by up to 0.67. DD-r²SCAN's missed by 0.13, HISS's by 0.18 and r²SCAN's by 0.28. Differences within a host missed by 0.14 eV, which is 90% of their mean size, though those over 0.2 eV had the right sign in 93% of pairs. The only three in oxides (Ga₂O₃ and ZnO) were all about 0.4 eV too shallow (34 to 71% of their depth). HSE06's gaps of GaN and AlN are 8% too narrow, and the other hybrids' 5 to 16% too wide. Oxides' gaps may be further off.", "relaxation_energies": "Missed. 20 were too large by 0.17 eV on average (53% of the measured mean), as an offset and not a factor, and the other hybrids' were larger still. In GaN about 0.07 eV of that comes from how the measured ones are defined. Changes within a host were good to 28%, and those over 0.1 eV had the right sign in 96% of pairs. Ten phonon energies were 37% too low, largely as they leave out the ions beyond the cell.", "light": "Missed. All 16 energies were too low, by 0.45 eV on average (17%; DD-r²SCAN's missed by 12% and HISS's by 11%) and by up to 1.3 in ZnO, though changes over 0.2 eV within a host all had the right sign. Ten widths in GaN were within 11% on average, but their order was unreliable.", "cross_sections": "Missed badly. 30 of 44 got a value. The 16 that release under three times their relaxation energy were off by a median factor of 10, and by up to 10⁵. The other 14 were off by a median factor of about 6,000, and by up to 10¹⁰ or more, nearly all too low, as were all 7 at attractive centres.", "barriers": "Missed. The cross-sections' own had a value for only 11, which missed by 0.02 eV on average, or as much as their size. Of the 16 classical barriers on the curves, 8 were under 0.1 eV, and the rest were 0.12 to 2.3 eV. So a high barrier or a small cross-section here doesn't show that the real capture is slow."}, "known_error": "A random sample, of 69 levels of 25 defects, was repeated in HSE06 in a cell about twice as large, at one k-point. In gaps over 2 eV the levels moved by 0.3% of the gap on average, the relaxation energies by 1.5% of their mean and the barriers by 5% of theirs. In narrower gaps those were 1.3%, 7% and 27%, the last mostly in a few cases. Cross-sections typically moved under twofold, but at worst by over 10⁵ (in Ge). By the later, fuller set of those repeats, about one in nine distances between the minima, and one in seven Huang–Rhys factors, moved by 10% or more. Searching 26 crossings in all coordinates changed their barriers by about 20% of their mean, and lowered 5 by over 0.1 eV. In a small cell, VASP's HSE06 repeated 172 sums of the two relaxation energies to 0.3% of their mean in the wider gaps, and to 0.5% in the narrower. In one more it ended in another electronic state, and was 55% higher. A barrier that rests on an extended curve is rough. Searching 47 defects again, with three times the random moves, found a state that was over 0.1 eV lower at 5 of their 154 stable charges (3%), all in oxides.", "definitions": "Q is the mass-weighted distance along the straight line from the higher charge's minimum (x = 0) to the lower's (x = 1). A charge's relaxation energy is its energy at the other's structure above its own minimum. Its phonon energy is from the cell's curvature along Q about that minimum, and its Huang–Rhys factor counts the phonons in its relaxation. A barrier on the curves is the least classical energy at which the two states meet, with the carrier at its band's edge. Tunnelling or a crossing off the line can make a real activation energy far lower, and a repulsive centre's field adds to it. Marcus's is (released − λ)²/4λ, for the mean relaxation energy λ, where the two are within twofold. A capture is inverted if it releases more than the final charge's relaxation energy. Light's energies are vertical ones, between the level and that band's edge. They're given where they lie in the gap and both charges keep the carrier on the defect, and don't show that it glows. A width is at half height, for a Gaussian. It takes one vibration along the line for all those in the cell, and so is narrower than they would give wherever soft and stiff ones both take part. A cross-section is for direct capture by many phonons alone, into one final structure, and is the coefficient over √(3kT/m), with the density-of-states mass. It leaves out capture through excited or hydrogen-like states, other vibrations, Auger capture and light, so a real one can be far larger. The carrier is taken to be in its band, though many oxides trap holes by themselves. A host's atom between the sites, with an empty site beside it, has sometimes just swung aside by about 1 Å, with its bonds whole. A small v is a vacancy.", "notes_with_values_in_HSE06_unless_they_name_another_method": ["Some of these results are doubtful; see the notes after them."], "band_gap_eV": {"HSE06": 3.21, "DD-r²SCAN": 3.69, "HISS": 4.06, "r²SCAN": 2.36}, "level_above_valence_band_eV": {"HSE06": 3.16, "DD-r²SCAN": 3.41, "HISS": 3.58, "r²SCAN": 2.61}, "distance_between_the_minima_u½Å": {"HSE06": 1.85, "DD-r²SCAN": 1.78, "HISS": 1.76, "r²SCAN": 1.85}, "longest_move_of_an_atom_Å": {"HSE06": 0.09, "DD-r²SCAN": 0.09, "HISS": 0.1, "r²SCAN": 0.09}, "part_of_each_relaxation_energy_from_ions_beyond_the_cell_eV": 0.14, "states": [{"charge": -1, "net_spin_μB": 1, "structure_in_HSE06": "One Ga lies on a 4-fold site of N, with 4 Ga at 2.21 to 2.26 Å.", "relaxation_energy_eV": {"HSE06": 0.52, "DD-r²SCAN": 0.53, "HISS": 0.57, "r²SCAN": 0.48}, "phonon_energy_meV": {"HSE06": 31, "DD-r²SCAN": 32, "HISS": 34, "r²SCAN": 29}, "Huang_Rhys_factor": {"HSE06": 14.0, "DD-r²SCAN": 14.0, "HISS": 14.0, "r²SCAN": 13.0}}, {"charge": -2, "net_spin_μB": 0, "structure_in_HSE06": "One Ga lies on a 4-fold site of N, with 4 Ga at 2.19 Å.", "relaxation_energy_eV": {"HSE06": 0.52, "DD-r²SCAN": 0.54, "HISS": 0.57, "r²SCAN": 0.48}, "phonon_energy_meV": {"HSE06": 31, "DD-r²SCAN": 32, "HISS": 34, "r²SCAN": 29}, "Huang_Rhys_factor": {"HSE06": 14.0, "DD-r²SCAN": 14.0, "HISS": 14.0, "r²SCAN": 13.0}}], "electron_capture": {"reaction": "Ga_N(-1) + e⁻ → Ga_N(-2)", "centre": "repulsive", "energy_released_eV": {"HSE06": 0.06, "DD-r²SCAN": 0.28, "HISS": 0.48, "r²SCAN": -0.25}, "barrier_on_the_curves_eV": {"DD-r²SCAN": 0.03, "HISS": 0.0}, "Marcus's_barrier_eV": {"HSE06": 0.1, "DD-r²SCAN": 0.03, "HISS": 0.0, "r²SCAN": 0.28}, "absorbed_light_that_frees_the_carrier_eV": {"HSE06": 0.57, "DD-r²SCAN": 0.81, "HISS": 1.05, "r²SCAN": 0.23}, "doubts_on_the_cross_section": "The coupling along the line is very weak, as it is where symmetry forbids it, so other vibrations, or a band just past the edge, may carry the capture.", "direct_multiphonon_cross_section_at_300_K_cm²": {"HSE06": 9.6e-21, "DD-r²SCAN": 3.2e-20, "r²SCAN": 3.3e-23}, "its_range_among_the_hybrids_in_decades": 0.5, "in_HSE06": {"coupling_eV_per_u½Å": 0.0031, "coupling_taken_at": "Ga_N(-1)", "Sommerfeld_factor_at_300_K": 0.034, "coefficient_at_300_K_cm³_per_s": 2.5e-13, "cross_section_cm²": {"150 K": 5.3e-22, "450 K": 3.4e-20}, "its_activation_energy_near_300_K_eV": 0.09}}, "hole_capture": {"reaction": "Ga_N(-2) + h⁺ → Ga_N(-1)", "centre": "attractive", "energy_released_eV": {"HSE06": 3.16, "DD-r²SCAN": 3.41, "HISS": 3.58, "r²SCAN": 2.61}, "barrier_rests_on_an_extended_curve_in": "HSE06, DD-r²SCAN, HISS and r²SCAN", "barrier_on_the_curves_eV": {"HSE06": "over 2.5", "DD-r²SCAN": "over 2.5", "HISS": "over 2.5"}, "Marcus's_barrier_eV": {"HSE06": "over 2.5", "DD-r²SCAN": "over 2.5", "HISS": "over 2.5", "r²SCAN": 2.36}, "emitted_light_eV": {"HSE06": 2.64, "DD-r²SCAN": 2.88, "HISS": 3.01, "r²SCAN": 2.13}, "doubts_on_the_cross_section": "In HSE06 the capture releases over three times its relaxation energy, where one vibration gives far too little, and other routes usually take over. An attractive centre often captures much faster through its hydrogen-like states.", "direct_multiphonon_cross_section_at_300_K_cm²": {"HSE06": "under 1e-24", "DD-r²SCAN": "under 1e-24", "HISS": "under 1e-24", "r²SCAN": "under 1e-24"}, "in_HSE06": {"coupling_eV_per_u½Å": 0.012, "coupling_taken_at": "Ga_N(-1)", "Sommerfeld_factor_at_300_K": 23.0}}, "agreement_between_methods": {"the_level_lies": {"in the gap's upper half": "HSE06, DD-r²SCAN and HISS", "outside the gap": "r²SCAN"}, "the_lower_barrier_on_the_curves_is": {"the electron's": "HSE06, DD-r²SCAN, HISS and r²SCAN"}, "the_electron's_capture_is": {"not inverted": "HSE06, DD-r²SCAN, HISS and r²SCAN"}, "the_hole's_capture_is": {"inverted": "HSE06, DD-r²SCAN, HISS and r²SCAN"}, "range_of_λ_among_the_hybrids_as_percent_of_its_mean": 9}, "atoms_in_HSE06": {"orbital_that_takes_the_carrier": "By Löwdin's projections at x = 0.5 and one k-point, which can make like atoms differ, it has 37% on Ga1 (mostly p), 14% on Ga5 (mostly p) and 6% on Ga4 (mostly p), and 5% on the half of the atoms that is furthest from the defect.", "bonds_and_near_distances_that_change_most_Å_from_-1_to_-2": ["Ga5–Ga1 2.262 → 2.185", "Ga5–N5 1.928 → 1.987", "Ga4–N4 1.944 → 1.987", "Ga3–N3 1.947 → 1.989", "Ga6–N6 2.003 → 2.041", "Ga4–Ga1 2.222 → 2.188"], "columns": "atom | place at x = 0, in Å from the defect's middle | move to x = 1, in Å | moments at x = 0 and 1, in μB | Bader charges likewise", "nearest_atoms": ["Ga1 | 0.00 0.00 0.00 | 0.03 0.01 0.04 | 0.29 0.00 | -0.53 -0.60", "Ga2 | -0.01 -0.01 -2.21 | 0.03 0.02 0.06 | 0.02 0.00 | 1.20 1.15", "Ga3 | -1.75 1.11 0.80 | -0.02 -0.09 -0.02 | 0.06 0.00 | 1.20 1.13", "Ga4 | 0.10 -2.07 0.80 | -0.09 0.02 -0.02 | 0.07 0.00 | 1.21 1.14", "Ga5 | 1.82 1.03 0.86 | -0.01 0.00 -0.07 | 0.16 0.00 | 1.30 1.13", "Ga6 | 0.01 0.00 3.21 | 0.01 0.00 -0.05 | 0.00 0.00 | 1.70 1.69", "N1 | -1.58 -2.81 0.05 | -0.05 -0.06 -0.01 | 0.05 0.00 | -1.67 -1.69", "N2 | 1.67 2.81 0.07 | 0.04 0.06 -0.01 | 0.06 0.00 | -1.67 -1.69", "N3 | -1.65 2.90 0.04 | 0.00 -0.03 0.01 | 0.00 0.00 | -1.69 -1.69", "N4 | 1.70 -2.89 0.05 | -0.03 0.01 0.01 | 0.00 0.00 | -1.68 -1.69", "N5 | 1.67 0.96 2.78 | 0.02 0.01 -0.01 | 0.02 0.00 | -1.68 -1.69", "N6 | 0.01 0.00 5.21 | 0.00 0.00 -0.01 | 0.00 0.00 | -1.69 -1.69"]}, "curves_in_HSE06": {"columns": "x | Q in u½Å | the cell's energy in eV above its own minimum, of Ga_N(-1) | of Ga_N(-2). Brackets mark a point that the curve leaves out, as one charge's electrons are changing their state there or before it, and a dash one that wasn't obtained.", "points": ["-2.62 | -4.83 | 2.570 | –", "-1.91 | -3.52 | 1.395 | (2.807)", "-1.25 | -2.30 | 0.598 | 1.824", "-0.60 | -1.11 | 0.140 | 0.958", "0.00 | 0.00 | 0.000 | 0.380", "0.25 | 0.46 | 0.024 | 0.215", "0.50 | 0.92 | 0.096 | 0.096", "0.75 | 1.38 | 0.217 | 0.024", "1.00 | 1.85 | (0.375) | 0.000", "1.60 | 2.96 | (0.711) | 0.141", "2.24 | 4.14 | (1.366) | 0.601", "2.90 | 5.35 | (2.355) | 1.399", "3.59 | 6.62 | (3.739) | 2.597"]}, "host_crystal": {"primitive_cell_Å": ["3.1839 0.0000 0.0000", "-1.5920 2.7574 0.0000", "0.0000 0.0000 5.1846"], "supercell_matrix": [[3, -1, 1], [-2, -3, 2], [1, -2, -2]], "nearest_image_Å": 12.6, "means_over_directions_in_r²SCAN": {"optical_permittivity": 5.43, "static_permittivity": 9.95, "mean_longitudinal_optical_phonon_meV": 91}, "masses_of_one_band_and_valley_in_HSE06": {"electron": {"density_of_states": 0.2, "harmonic_mean": 0.2}, "hole": {"density_of_states": 1.4, "harmonic_mean": 0.51}}}, "notes_on_the_results": {"notes_with_values_in_HSE06_unless_they_name_another_method": ["In HSE06, DD-r²SCAN, HISS and r²SCAN the carrier changes its orbital on the defect between the minima. The curves keep to one orbital, so barriers beyond that change are less sure.", "In r²SCAN the level lies outside the gap, so one of the two charges would give up its carrier to a band."]}, "run_times": ["HSE06 relaxation and search for lower electronic states in our DFT code, 3 runs (156 atoms): 18 to 31 s each on one H200.", "HSE06 in our DFT code: both charges' relaxations, the points of both curves, and the searches for lower electronic states (156 atoms): 214 s on one H200.", "HSE06 relaxation of the perfect supercell, and band edges in the primitive cell, in our DFT code (156 atoms): 19 s on one H200.", "HSE06 electron–phonon couplings with the band edges in our DFT code (156 atoms): 123 s on one H200.", "DD-r²SCAN in our DFT code: both charges' relaxations, the points of both curves, and the searches for lower electronic states (156 atoms): 269 s on one H200.", "DD-r²SCAN relaxation of the perfect supercell, and band edges in the primitive cell, in our DFT code (156 atoms): 17 s on one H200.", "HISS in our DFT code: both charges' relaxations, the points of both curves, and the searches for lower electronic states (156 atoms): 260 s on one H200.", "HISS relaxation of the perfect supercell, and band edges in the primitive cell, in our DFT code (156 atoms): 28 s on one H200.", "r²SCAN in our DFT code: both charges' relaxations, the points of both curves, and the searches for lower electronic states (156 atoms): 738 s on 32 vCPUs (AMD EPYC).", "r²SCAN relaxation of the perfect supercell, and band edges in the primitive cell, in our DFT code (156 atoms): 12 s on one H200."]}